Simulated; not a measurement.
{"formula": "CrRh5As", "space_group": "P4/mmm", "property": "plasma frequency and Fermi velocity", "method": {"name": "r²SCAN", "program": "The DFT code and BoltzTraP2 26.3.1", "known_error": "In our tests on 28 metals, its plasma frequencies missed the measured ones by 13% in the median and were mostly too high, most of all in the magnets Fe and FeSn, at 1.7 and 2.6 times the measured."}, "notes": ["BoltzTraP2 interpolated the bands from 108 irreducible k-points. The sums over the Fermi surface are at 300 K, without spin–orbit coupling. The plasma frequency is Drude's, unscreened. All electrons are taken to have one mean free path λ, which isn't calculated. Correlations that make electrons heavier are left out.", "These are the figures of the magnetic order that is given, and can change much with that order.", "The remaining notes are on the crystal's structure and ground state.", "r²SCAN puts the magnetic metals Cr, Fe and Co too low in energy beside many of their compounds, so one that has been made can seem unstable, most of all where that element is among its competing phases.", "r²SCAN can give a metal moments that are too large, or that the real one lacks, and can choose the wrong order."], "structure": {"cell": {"a": 3.869, "c": 6.726}, "sites": [["Cr", "1a", 0, 0, 0], ["Rh", "1c", 0.5, 0.5, 0], ["Rh", "4i", 0, 0.5, 0.2721], ["As", "1d", 0.5, 0.5, 0.5]], "relaxed_in": "r²SCAN", "starting_structure": "a calculated one from the Open Quantum Materials Database"}, "values": {"plasma_frequency_eV": 4.11, "rms_fermi_velocity_1e5_m_per_s": 3.45, "resistivity_times_mean_free_path_1e-16_ohm_m2": 10.9, "lowest_plasma_frequency_eV": 3.33, "highest_plasma_frequency_eV": 4.45, "resistivity_times_mean_free_path_along_best_axis_1e-16_ohm_m2": 9.49, "resistivity_times_mean_free_path_along_worst_axis_1e-16_ohm_m2": 15.5}, "ground_state": {"method": "r²SCAN", "program": "dft", "energy_above_hull_meV_per_atom": 94, "magnetic_order": "antiferromagnetic"}, "notes_on_the_results": {"notes": ["The plasma frequency is 4.45 eV in the ab plane and 3.33 along c, with a root mean square of 4.11. On their own k-mesh, these sums have 0.78 states per eV and atom at the Fermi level.", "The resistivity times λ is 9.49 × 10⁻¹⁶ Ω m² in the ab plane and 15.5 along c, with a harmonic mean of 10.9."]}, "run_times": {"this_property": ["r²SCAN single point with band energies, 3 runs (14 atoms, 512 k-points, spin-polarised): from 17 s (bands at 46 k-points) to 82 s (bands at 320 k-points) on 16 vCPUs, summing to 2.3 min.", "BoltzTraP2, band interpolation and Boltzmann transport, 2 runs (14 atoms, 26 bands): 5 s (46 irreducible k-points) and 5 s (108 irreducible k-points) on 4 vCPUs (AMD EPYC).", "Together these used 37 vCPU-minutes."]}}